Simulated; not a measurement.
{"title": "Electromigration barriers: the Ca adatom on Al2Ca(100)", "crystal": {"formula": "Al2Ca", "structure": "C15", "space group": "Fd-3m (227)", "r²SCAN conventional cell's edges in Å, and its angles": [7.983, 7.983, 7.983, 90.0, 90.0, 90.0]}, "face": "An ideal cut, bare and relaxed, with no search for a reconstruction or segregation. It has Ca outermost. Of this plane's 2 ideal cuts it's the lowest in r²SCAN, at the exact composition. Those cuts are all between whole layers. A face with only part of its top layer wasn't among them, and can be lower.", "method": "Plane-wave PAW DFT, in a periodic slab of 64 atoms, 10.0 Å thick, with its lowest layers held, about 15 Å of vacuum and a dipole correction, at the perfect crystal's lattice at 0 K, with no spin–orbit coupling or zero-point energy. The learned potential PET-MAD proposed the starting structures, and gives none of the values. Structures and vibrations are r²SCAN's, without spin, with 0.25 eV of Gaussian smearing and k-points about 0.20 Å⁻¹ apart. Energies are single points on an interpolated mesh that is twice as fine, extrapolated from 0.15 eV of smearing to none, each with a search for lower electronic and magnetic states at 0.28 Å⁻¹. PBEsol and RPBE take those structures, scaled to their own volumes of the crystal. The smooth cutoff's middle is 360 eV in r²SCAN and 360 eV in the others.", "lab_check": "This method missed its lab check. The main method differed from 11 measured barriers of a metal's own adatom, on faces of Al, Cu, Ir, Rh and W, by 22% on average (9 too high), and gave no value for 1 more. Our limit for passing is 20%. Vacancies, formation energies and compounds' faces are unchecked.", "our_tests": "In r²SCAN, on pure metals, larger slabs moved 47 defects' easiest barriers on average by 5% of their mean size (0.29 eV at most, and 8 by over 10%), their formation energies by 10% (0.22 eV, and 22), and 39 activation energies by 4% (0.28 eV, and 7). Denser k-points moved barriers and activation energies by under 1% on average, and δD's prefactor by up to twofold. Compounds' faces weren't tested so. A search can miss a lower form or route. ", "about": "As this defect travels it carries 1 Ca atom with it. A migration barrier is the highest saddle of the lowest route found on which the defect advances without end, over the lowest form that has the same atoms, which needn't lie on that route. How much it carries depends on its number too, so the activation energy adds its formation energy, with atoms taken from or given to the bulk. That is an effective energy at 300 °C, with the chemical potentials that the bulk's single defects set at the exact composition. δD is its number per area in equilibrium, with its vibrations' entropy, times its diffusion coefficient and an atom's volume, on a terrace with no steps or thermal expansion. Neither δD nor the activation energy is given where it forms for under 0.15 eV in this slab, since a face with so cheap a defect wouldn't stay as it was cut. Rates are from classical harmonic transition-state theory, with the forms in equilibrium with each other, and are poor for barriers under about 0.15 eV. All methods use r²SCAN's vibrations of all the free atoms, in which any mode under 0.9 THz counts as that, but for a saddle's unstable one. Diffusion is that of a walk on the listed hops. A hop with no prefactor of its own takes that of r²SCAN's limiting one, and a form with no vibrations of its own takes the entropy of r²SCAN's lowest. The walk's count of parallel paths can be threefold off. The temperatures stand for a working chip, an accelerated test and the hottest step in making its wiring, at zero pressure. The current's force isn't calculated here. Lengths are in Å, volumes in Å³, charges in e and moments in μB. Bader charges are rough, and are left out where the program found their basins unstable.", "search": {"about": "The potential tried the extra atom's hops, alone and in exchange with a neighbour. The defect could have at most two further misplaced atoms or empty sites, within about 5 Å, and no deeper than 1.6 Å. That width left out its displaced neighbours. A second search, from another seed, went on from the first. It sought no saddle over 7 eV. r²SCAN screened the likely hops by single points, and refined the lowest routes by climbing-image elastic bands.", "on the potential": {"forms": 7, "elastic bands": 47}, "in r²SCAN": {"single points": 10, "relaxations": 2, "elastic bands": 2}}, "effective formation energy of its lowest form, eV": {"PBEsol": 0.6}, "supercell": [[11.2896, 0.0, 0.0], [0.0, 11.2896, 0.0], [0.0, 0.0, 25.0]], "top layers of the clean face, in r²SCAN": {"Al": {"mean Bader charge": -0.93}, "Ca": {"mean Bader charge": 1.28}}, "forms, with energies over each method's lowest": [{"form": 1, "energy, eV": {"r²SCAN": 0.0, "PBEsol": 0.0, "RPBE": 0.0}, "in r²SCAN": {"parts": [{"part": "Ca adatom", "height over the top": 1.55, "straight beneath": "Ca, 5.5 down", "neighbours": {"Al": "2 at 2.98", "Ca": "2 at 4.26"}}], "structure": {"elements, in order": "Al16Ca12Al24Ca13", "positions": [[0.0, 4.2336, 7.4979], [0.0, 1.4112, 7.4979], [1.4112, 0.0, 9.4936], [4.2336, 0.0, 9.4936], [0.0, 9.8784, 7.4979], [0.0, 7.056, 7.4979], [1.4112, 5.6448, 9.4936], [4.2336, 5.6448, 9.4936], [5.6448, 4.2336, 7.4979], [5.6448, 1.4112, 7.4979], [7.056, 0.0, 9.4936], [9.8784, 0.0, 9.4936], [5.6448, 9.8784, 7.4979], [5.6448, 7.056, 7.4979], [7.056, 5.6448, 9.4936], [9.8784, 5.6448, 9.4936], [2.8224, 0.0, 6.5], [2.8224, 2.8224, 8.4957], [0.0, 2.8224, 10.4915], [2.8224, 5.6448, 6.5], [2.8224, 8.4672, 8.4957], [0.0, 8.4672, 10.4915], [8.4672, 0.0, 6.5], [8.4672, 2.8224, 8.4957], [5.6448, 2.8224, 10.4915], [8.4672, 5.6448, 6.5], [8.4672, 8.4672, 8.4957], [5.6448, 8.4672, 10.4915], [2.8271, 1.412, 11.505], [2.833, 4.2217, 11.4886], [4.2274, 2.8144, 13.5523], [1.427, 2.847, 13.5214], [-0.0008, 4.3205, 15.4181], [-0.001, 1.5357, 15.4823], [2.8331, 7.0678, 11.4885], [2.827, 9.8775, 11.505], [4.2275, 8.4752, 13.5524], [1.4271, 8.4427, 13.5214], [-0.001, 9.7539, 15.482], [-0.0009, 6.9693, 15.418], [8.4623, 1.4121, 11.5046], [8.4564, 4.2217, 11.4883], [9.862, 2.847, 13.5209], [7.0614, 2.8145, 13.5517], [5.6444, 4.2561, 15.5049], [5.6447, 1.3911, 15.5041], [8.4563, 7.0679, 11.4882], [8.4624, 9.8775, 11.5046], [9.862, 8.4427, 13.5207], [7.0613, 8.4752, 13.5517], [5.6446, 9.8986, 15.5041], [5.6445, 7.0336, 15.505], [0.0, 0.0, 12.4997], [2.7885, 0.0, 14.5049], [2.8053, 2.8304, 16.5326], [-0.0001, 5.6448, 12.4307], [2.8314, 5.6448, 14.4206], [2.8051, 8.4592, 16.5328], [5.6444, 0.0, 12.5061], [8.5003, 0.0001, 14.5035], [8.4826, 2.8307, 16.5315], [5.6445, 5.6448, 12.4838], [8.4572, 5.6448, 14.4196], [8.4827, 8.4592, 16.5313], [-0.0034, -0.0002, 18.0383]]}}}, {"form": 2, "energy, eV": {"r²SCAN": 0.57, "PBEsol": 0.6, "RPBE": 0.56}, "in r²SCAN": {"parts": [{"part": "Ca adatom", "height over the top": 1.94, "straight beneath": "Ca, 7.9 down", "neighbours": {"Al": "2 at 3.18", "Ca": "2 at 3.53"}}]}}], "hops, with energies likewise": [{"hop": 1, "from form": 1, "to form": 1, "moves": ["Ca goes 5.64 Å"], "saddle, eV": {"r²SCAN": 0.55, "PBEsol": 0.44, "RPBE": 0.51}, "r²SCAN Vineyard prefactor from form 1, THz": 3.1}, {"hop": 2, "from form": 1, "to form": 2, "moves": ["Ca goes 2.85 Å"], "saddle, eV": {"PBEsol": 0.6, "RPBE": 0.57}, "r²SCAN Vineyard prefactor from form 1, THz": 2.1}], "directions": {"along [0-11]": {"the hops in one period of r²SCAN's route, each in some orientation and sense": [2, 2], "limiting hop": {"r²SCAN": 2, "PBEsol": 2, "RPBE": 2}, "migration barrier, eV": {"PBEsol": 0.6, "RPBE": 0.57}, "activation energy, with its formation, eV": {"r²SCAN": 1.33, "PBEsol": 1.2, "RPBE": 1.15, "spread": "0.18 eV, or 14% of their mean size"}, "rates": {"r²SCAN unstable mode, i THz": 0.8, "r²SCAN Vineyard prefactor from form 1, in the fixed cell, THz": 2.1, "log10 of the passages over one such saddle each way, per second, over the number of defects in the lowest form": {"100 °C": {"r²SCAN": 4.5, "PBEsol": 4.2, "RPBE": 4.6, "spread": 0.4}, "300 °C": {"r²SCAN": 7.2, "PBEsol": 7.0, "RPBE": 7.3, "spread": 0.3}, "400 °C": {"r²SCAN": 8.0, "PBEsol": 7.8, "RPBE": 8.1, "spread": 0.3}}}, "log10 of the defect's own diffusion coefficient at 300 °C, in cm²/s": {"r²SCAN": -7.6, "PBEsol": -7.8, "RPBE": -7.5}, "log10 of δD, in cm³/s": {"100 °C": {"r²SCAN": -27.2, "PBEsol": -25.6, "RPBE": -24.8, "spread": 2.4}, "300 °C": {"r²SCAN": -20.9, "PBEsol": -19.9, "RPBE": -19.4, "spread": 1.5}, "400 °C": {"r²SCAN": -19.2, "PBEsol": -18.4, "RPBE": -17.9, "spread": 1.3}}, "limiting saddle, in r²SCAN": {"moving atoms": [{"element": "Ca", "off the straight line": 0.05, "neighbours": {"Al": "1 at 3.05, 1 at 3.37", "Ca": "2 at 3.55"}, "Bader charge": 0.39}], "structure": {"elements, in order": "Al16Ca12Al24Ca13", "positions": [[0.0, 4.2336, 7.4979], [0.0, 1.4112, 7.4979], [1.4112, 0.0, 9.4936], [4.2336, 0.0, 9.4936], [0.0, 9.8784, 7.4979], [0.0, 7.056, 7.4979], [1.4112, 5.6448, 9.4936], [4.2336, 5.6448, 9.4936], [5.6448, 4.2336, 7.4979], [5.6448, 1.4112, 7.4979], [7.056, 0.0, 9.4936], [9.8784, 0.0, 9.4936], [5.6448, 9.8784, 7.4979], [5.6448, 7.056, 7.4979], [7.056, 5.6448, 9.4936], [9.8784, 5.6448, 9.4936], [2.8224, 0.0, 6.5], [2.8224, 2.8224, 8.4957], [0.0, 2.8224, 10.4915], [2.8224, 5.6448, 6.5], [2.8224, 8.4672, 8.4957], [0.0, 8.4672, 10.4915], [8.4672, 0.0, 6.5], [8.4672, 2.8224, 8.4957], [5.6448, 2.8224, 10.4915], [8.4672, 5.6448, 6.5], [8.4672, 8.4672, 8.4957], [5.6448, 8.4672, 10.4915], [2.8203, 1.4213, 11.4954], [2.8174, 4.2263, 11.4977], [4.2278, 2.8229, 13.546], [1.4215, 2.8288, 13.5393], [0.0, 4.2383, 15.4964], [0.0, 1.4073, 15.4726], [2.8182, 7.067, 11.497], [2.8263, 9.8679, 11.4896], [4.2184, 8.4651, 13.5253], [1.4168, 8.4565, 13.5725], [0.0, 9.9541, 15.4609], [0.0, 7.0701, 15.6898], [8.4693, 1.4213, 11.4954], [8.4722, 4.2263, 11.4977], [9.8681, 2.8288, 13.5393], [7.0619, 2.8229, 13.546], [5.6448, 4.2604, 15.5028], [5.6448, 1.3791, 15.4945], [8.4714, 7.067, 11.497], [8.4633, 9.8679, 11.4896], [9.8727, 8.4565, 13.5725], [7.0712, 8.4651, 13.5253], [5.6448, 9.9062, 15.4308], [5.6448, 7.0198, 15.4353], [0.0, 0.0052, 12.4733], [2.8173, -0.0023, 14.4421], [2.8292, 2.8113, 16.5062], [0.0, 5.6513, 12.5051], [2.8149, 5.6431, 14.4464], [2.9567, 8.453, 16.5178], [5.6448, 0.0039, 12.4738], [8.4723, -0.0023, 14.4421], [8.4605, 2.8113, 16.5062], [5.6448, 5.6405, 12.4751], [8.4747, 5.6431, 14.4465], [8.3329, 8.453, 16.5178], [0.0, -2.2085, 18.3879]]}}}, "across [0-11]": {"the hops in one period of r²SCAN's route, each in some orientation and sense": [1], "limiting hop": {"r²SCAN": 1, "PBEsol": 1, "RPBE": 1}, "migration barrier, eV": {"r²SCAN": 0.55, "PBEsol": 0.44, "RPBE": 0.51, "spread": "0.11 eV, or 23% of their mean size"}, "activation energy, with its formation, eV": {"r²SCAN": 1.31, "PBEsol": 1.04, "RPBE": 1.09, "spread": "0.27 eV, or 24% of their mean size"}, "rates": {"r²SCAN unstable mode, i THz": 1.6, "r²SCAN Vineyard prefactor from form 1, in the fixed cell, THz": 3.1, "log10 of the passages over one such saddle each way, per second, over the number of defects in the lowest form": {"100 °C": {"r²SCAN": 5.0, "PBEsol": 6.6, "RPBE": 5.6, "spread": 1.6}, "300 °C": {"r²SCAN": 7.6, "PBEsol": 8.6, "RPBE": 8.0, "spread": 1.0}, "400 °C": {"r²SCAN": 8.3, "PBEsol": 9.2, "RPBE": 8.7, "spread": 0.9}}}, "log10 of the defect's own diffusion coefficient at 300 °C, in cm²/s": {"r²SCAN": -6.9, "PBEsol": -5.9, "RPBE": -6.5}, "log10 of δD, in cm³/s": {"100 °C": {"r²SCAN": -26.4, "PBEsol": -23.0, "RPBE": -23.6, "spread": 3.4}, "300 °C": {"r²SCAN": -20.2, "PBEsol": -18.0, "RPBE": -18.4, "spread": 2.2}, "400 °C": {"r²SCAN": -18.5, "PBEsol": -16.7, "RPBE": -17.0, "spread": 1.8}}, "limiting saddle, in r²SCAN": {"moving atoms": [{"element": "Ca", "off the straight line": 0.25, "neighbours": {"Ca": "1 at 3.33, 2 at 3.46", "Al": "4 at 3.74"}, "Bader charge": 0.53}], "structure": {"elements, in order": "Al16Ca12Al24Ca13", "positions": [[0.0, 4.2336, 7.4979], [0.0, 1.4112, 7.4979], [1.4112, 0.0, 9.4936], [4.2336, 0.0, 9.4936], [0.0, 9.8784, 7.4979], [0.0, 7.056, 7.4979], [1.4112, 5.6448, 9.4936], [4.2336, 5.6448, 9.4936], [5.6448, 4.2336, 7.4979], [5.6448, 1.4112, 7.4979], [7.056, 0.0, 9.4936], [9.8784, 0.0, 9.4936], [5.6448, 9.8784, 7.4979], [5.6448, 7.056, 7.4979], [7.056, 5.6448, 9.4936], [9.8784, 5.6448, 9.4936], [2.8224, 0.0, 6.5], [2.8224, 2.8224, 8.4957], [0.0, 2.8224, 10.4915], [2.8224, 5.6448, 6.5], [2.8224, 8.4672, 8.4957], [0.0, 8.4672, 10.4915], [8.4672, 0.0, 6.5], [8.4672, 2.8224, 8.4957], [5.6448, 2.8224, 10.4915], [8.4672, 5.6448, 6.5], [8.4672, 8.4672, 8.4957], [5.6448, 8.4672, 10.4915], [2.8224, 1.4106, 11.5055], [2.8224, 4.2129, 11.4627], [4.2348, 2.8277, 13.5356], [1.4099, 2.8277, 13.5356], [-0.0328, 4.299, 15.4286], [0.1148, 1.446, 15.6555], [2.8224, 7.0767, 11.4627], [2.8224, 9.879, 11.5055], [4.2349, 8.4619, 13.5355], [1.41, 8.4618, 13.5355], [0.1149, 9.8433, 15.6552], [-0.0327, 6.9907, 15.4284], [8.4672, 1.4098, 11.516], [8.4672, 4.2088, 11.4803], [9.8747, 2.8024, 13.5584], [7.0597, 2.8024, 13.5584], [5.6775, 4.299, 15.4285], [5.5298, 1.4462, 15.6554], [8.4672, 7.0807, 11.4802], [8.4672, 9.8797, 11.516], [9.8747, 8.4872, 13.5583], [7.0597, 8.4871, 13.5583], [5.5299, 9.8435, 15.6553], [5.6776, 6.9906, 15.4285], [-0.0022, 0.0, 12.5365], [2.8224, 0.0, 14.4562], [2.8223, 3.2048, 16.489], [-0.0172, 5.6448, 12.4366], [2.8224, 5.6447, 14.2708], [2.8224, 8.0847, 16.4889], [5.647, 0.0, 12.5365], [8.4672, 0.0, 14.5209], [8.4672, 2.8633, 16.5055], [5.662, 5.6448, 12.4366], [8.4672, 5.6448, 14.3813], [8.4671, 8.4263, 16.5054], [2.8225, 0.0, 17.7887]]}}}}, "for reference, copper's adatom on (111), calculated alike": {"migration barrier, eV": {"r²SCAN": 0.05, "PBEsol": 0.05, "RPBE": 0.05}, "activation energy, with its formation, eV": {"r²SCAN": 0.94, "PBEsol": 0.99}}, "doubts": ["In r²SCAN the Ca vacancy on (100) forms for under 0.15 eV, so in equilibrium this face wouldn't stay as it was cut.", "Some of these results are doubtful; see the notes after them."], "notes_on_the_results": {"doubts": ["The search found other magnetic states, lower by up to 0.10 eV in r²SCAN. Their energies are used, but their structures weren't relaxed again. r²SCAN tends to overstate metals' magnetism."]}, "run_times": ["r²SCAN relaxation of the crystal, and its stresses in each functional, in the DFT code (6 atoms): 47 s on 16 vCPUs (AMD EPYC).", "r²SCAN relaxation of the clean face in the DFT code (16 atoms): 15 s on 16 vCPUs (AMD EPYC).", "r²SCAN relaxation, 3 runs (64 to 65 atoms): 8 to 10 s each on one H100.", "r²SCAN single point, with a search for lower electronic states, in the DFT code, 5 runs (64 to 65 atoms): 14 to 38 s each on one H100.", "PBEsol single point, with a search for lower electronic states, in the DFT code (64 atoms): 69 s on 16 vCPUs (AMD EPYC).", "RPBE single point, with a search for lower electronic states, in the DFT code (64 atoms): 302 s on 16 vCPUs (Intel Xeon).", "r²SCAN vibrations in the DFT code (64 atoms): 687 s on 16 vCPUs (Intel Xeon).", "search for forms and paths on a learned potential, 2 runs (65 atoms): 192 to 281 s each on 16 vCPUs (AMD EPYC, Intel Xeon).", "r²SCAN single points on proposed structures in the DFT code, 3 runs (65 atoms): 8 to 14 s each on one H100.", "r²SCAN climbing-image elastic band in the DFT code, 2 runs (65 atoms): 19 to 29 s each on one H100.", "PBEsol single point, with a search for lower electronic states, in the DFT code, 4 runs (65 atoms): 13 s each on one H100.", "RPBE single point, with a search for lower electronic states, in the DFT code, 4 runs (65 atoms): 12 to 20 s each on one H100.", "r²SCAN vibrations in the DFT code (65 atoms): 56 s on one H100.", "r²SCAN vibrations, for some of the atoms, in the DFT code, 4 runs (65 atoms): 35 to 80 s each on one H100."]}